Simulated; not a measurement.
{"formula": "YbCu4Ga8", "space_group": "I4/mmm", "property": "optical response and colour of a metal", "method": {"name": "r²SCAN", "program": "dft", "known_error": "In our tests on 21 metals, its reflectance near 633 nm missed the measured one by 4 percentage points in the median, but by 19 to 28 in copper, TiN and AuAl₂, and in an earlier test by 38 in VN."}, "notes": ["The spectrum is that of independent particles, without local fields or spin–orbit coupling. The free electrons' damping isn't calculated, but taken as 0.1 eV. The transitions between bands are smeared by 0.1 eV, and their lifetimes, which would smooth peaks and dips, are left out.", "A reflectance is a flat surface's at normal incidence, and the colour is that of its mirror reflection in daylight. They and ε are means over polarisations. The film is free-standing and has that mean ε, and the sunlight is AM1.5G. The sphere is far smaller than the wavelength, and a value for a range is a mean over photon energy.", "r²SCAN puts the filled d bands of Cu too high, so any transitions from them begin too low, in a true metal by some tenths of an eV. Correlation, which makes the electrons of a narrow f band heavier, is left out, so the real plasma energies are probably lower. r²SCAN misplaces the f levels of Yb, so the transitions from or to them are unreliable.", "The lowest plasmon is taken as the first energy at which ε₁ rises through zero with an ε₂ under 2, or under 5 if that zero is sharp. The strongest peak of energy loss can lie far higher. Over 8 eV ε₁ often grazes zero, so the plasmon can be many eV wide, and another zero could have counted. Its energy hasn't been tested against measurement.", "The remaining notes are on the crystal's structure and ground state.", "r²SCAN binds trivalent Yb too weakly, by about 0.6 eV for each Yb atom beyond its usual error, and divalent YbCl₂ by 0.4, in our tests against measurement. It also puts Yb's filled 4f levels too high, which narrows the gap of a compound of divalent Yb or closes it."], "caution": "The crystal's structure or ground state is in some doubt; see the notes after the results.", "structure": {"cell": {"a": 8.727, "c": 5.172}, "sites": [["Yb", "2a", 0, 0, 0], ["Cu", "8f", 0.25, 0.25, 0.25], ["Ga", "8i", 0.3454, 0, 0], ["Ga", "8j", 0.2823, 0.5, 0]], "relaxed_in": "r²SCAN", "starting_structure": "a calculated one from the Materials Project"}, "values": {"unscreened_plasma_energy_of_free_electrons_eV": 5.26, "polarisation_of_plasmon_and_onset": "none, as they are those of the mean ε", "lowest_plasmon_eV": 14.74, "interband_onset_eV": null, "reflectance_percent": {"450 nm": 71, "550 nm": 72, "633 nm": 73, "650 nm": 73}, "permittivity_at_633_nm": {"ε1": -19, "ε2": 38}, "interband_ε2": {"0.5 eV": 96, "0.75 eV": 72, "1 eV": 61, "1.25 eV": 51, "1.5 eV": 53, "2 eV": 36, "3 eV": 17, "5 eV": 6.5}, "plasmonic_quality_−ε1/ε2_at_633_nm": 0.49, "colour_CIELAB": {"L*": 88, "a*": -1, "b*": 1, "C*": 1}, "sunlight_absorbed_by_an_opaque_piece_percent": 27, "daylight_through_a_10_nm_film_percent": 11, "width_of_hyperbolic_range_eV": 0.0, "absorption_of_a_small_sphere_in_water_um2_per_um3": {"400 to 700 nm": 8.3, "700 to 1350 nm": 2.6}, "mean_interband_ε2_from_800_to_2500_nm": 64}, "ground_state": {"method": "r²SCAN", "program": "dft", "energy_above_hull_meV_per_atom": 40, "magnetic_order": "none"}, "notes_on_the_results": {"notes": ["The free electrons' plasma energy is 5.26 eV (5.2 across c and 5.4 along c). With the transitions between bands, the lowest plasmon lies at 14.74 eV, where the mean ε₁ rises through zero and ε₂, with the free electrons' part, is 0.41.", "The mean ε₂ of the transitions between bands is already over 1 at 0.3 eV, the lowest energy that is looked at, so no onset is given. A clear window, in which it stays under 1 just above the plasmon, is looked for only where the plasmon lies under 5 eV.", "At 633 nm, depending on the polarisation, it reflects 72% across c and 74% along c, a contrast of 3 points by the unrounded values.", "The absorption of a small sphere of it in water has no strong, clear peak between 0.5 and 5 eV, but rises to 72 μm² per μm³ by 5 eV. The sphere's plasmon needs ε₁ near −3.5 and a small ε₂.", "From 1.25 eV to 1.45 eV, ε₁ is negative for one polarisation and positive for another. But to count as hyperbolic it has to be larger in size than ε₂ in both, and no such range is 0.05 eV wide. Within that stretch it comes nearest at 1.32 eV, where ε is −9.1 + 52i across c and 2.5 + 53i along c.", "The remaining notes are on the crystal's structure and ground state.", "Learned potentials relaxed some other structures of this formula and put them higher, and DFT didn't calculate them, so one may still be lower.", "Spin–orbit coupling takes the ground state's density of states at the Fermi level from 0.28 to 0.34 per eV per atom."]}, "run_times": {"this_property": ["r²SCAN single point with independent-particle optics (13 atoms, 320 k-points, 65 empty bands): 55 min on 4 vCPUs (AMD EPYC)."]}}